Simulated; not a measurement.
{"formula": "C11H18EuI2N4O3", "space_group": "P-1", "property": "Bader charges", "method": {"name": "r²SCAN+rVV10, with Bader's analysis of the density", "program": "our DFT code", "known_error": "In our tests on over 100 crystals, our DFT code's and VASP's mean charges of an element differed by 0.01 e in the median, and by about 0.3 e at most, in perchlorates, where our DFT code's match a calculation with all the electrons."}, "notes": ["Sites are numbered by element in the order of the structure's list, and are given only where an element's atoms differ by 0.05 e or more.", "A Bader charge is not an oxidation state: in a salt it's usually smaller, and in an alloy it also counts how the atoms share the space.", "Our own script averages the atoms' charges, and gives any maximum of the density on a bond between two like atoms of a non-metal or metalloid to those atoms.", "The values leave out spin–orbit coupling.", "The remaining notes are on the crystal's structure and ground state.", "r²SCAN can make the volume of a compound of divalent Eu 5% too small.", "r²SCAN puts europium's filled 4f states too high, so the real gap may be much wider than r²SCAN's.", "r²SCAN+rVV10 can choose the wrong magnetic order, or give one to a crystal that really has none."], "caution": "The crystal's structure or ground state is in some doubt; see the notes after the results.", "structure": {"cell": {"a": 8.471, "b": 9.187, "c": 11.452, "alpha": 92.42, "beta": 94.61, "gamma": 95.23}, "sites": [["N", "2i", 0.0217, 0.058, 0.3532], ["N", "2i", 0.0674, 0.8774, 0.1086], ["N", "2i", 0.1382, 0.1583, 0.5395], ["N", "2i", 0.1572, 0.9318, 0.9216], ["H", "2i", 0.0062, 0.6278, 0.3468], ["H", "2i", 0.0521, 0.4711, 0.1926], ["H", "2i", 0.0861, 0.166, 0.2068], ["H", "2i", 0.1151, 0.6039, 0.7358], ["H", "2i", 0.1434, 0.5073, 0.8673], ["H", "2i", 0.1847, 0.7299, 0.2052], ["H", "2i", 0.2613, 0.3638, 0.3228], ["H", "2i", 0.2868, 0.3495, 0.5419], ["H", "2i", 0.318, 0.8914, 0.6257], ["H", "2i", 0.339, 0.819, 0.8655], ["H", "2i", 0.3664, 0.6772, 0.0465], ["H", "2i", 0.4164, 0.4629, 0.8304], ["H", "2i", 0.3965, 0.5425, 0.2265], ["H", "2i", 0.4374, 0.5021, 0.6802], ["H", "2i", 0.4098, 0.0046, 0.3527], ["H", "2i", 0.4413, 0.9853, 0.201], ["H", "2i", 0.4552, 0.1625, 0.2707], ["H", "2i", 0.5019, 0.2552, 0.6626], ["Eu", "2i", 0.1797, 0.1376, 0.768], ["C", "2i", 0.0433, 0.0584, 0.471], ["C", "2i", 0.0606, 0.9486, 0.0082], ["C", "2i", 0.0689, 0.5131, 0.7859], ["C", "2i", 0.1008, 0.1665, 0.3018], ["C", "2i", 0.1778, 0.7835, 0.1224], ["C", "2i", 0.1988, 0.2759, 0.3655], ["C", "2i", 0.2137, 0.2671, 0.4862], ["C", "2i", 0.2631, 0.8337, 0.9361], ["C", "2i", 0.2785, 0.755, 0.0364], ["C", "2i", 0.4754, 0.4355, 0.7526], ["C", "2i", 0.478, 0.0489, 0.2828], ["O", "2i", 0.0732, 0.377, 0.7204], ["O", "2i", 0.3553, 0.9619, 0.6913], ["O", "2i", 0.4345, 0.2824, 0.7237], ["I", "2i", 0.2726, 0.6942, 0.4748], ["I", "2i", 0.2967, 0.2975, 0.0277]], "relaxed_in": "r²SCAN+rVV10", "starting_structure": "a measured one from the Crystallography Open Database"}, "values": {"mean_charges_e": {"N": -1.33, "H": 0.15, "Eu": 1.82, "C": 0.52, "O": -1.19, "I": -0.7}, "charges_of_unlike_sites_e": {"H1": 0.59, "H2": 0.03, "H3": 0.11, "H4": 0.03, "H5": 0.06, "H6": 0.09, "H7": 0.1, "H8": 0.11, "H9": 0.59, "H10": 0.1, "H11": 0.12, "H12": 0.06, "H13": 0.02, "H14": 0.03, "H15": 0.03, "H16": 0.04, "H17": 0.04, "H18": 0.58, "C1": 1.12, "C2": 1.11, "C3": 0.43, "C4": 0.55, "C5": 0.55, "C6": -0.01, "C7": 0.56, "C8": 0.55, "C9": -0.01, "C10": 0.43, "C11": 0.44}, "mean_basin_volumes_Å3": {"N": 14.1, "H": 5.9, "Eu": 17.7, "C": 9.5, "O": 14.8, "I": 54.1}}, "ground_state": {"method": "r²SCAN+rVV10", "program": "our DFT code", "energy_above_hull_meV_per_atom": 198, "magnetic_order": "ferromagnetic", "kind_of_order_is_decided_in_this_method": false}, "notes_on_the_results": {"notes": ["The remaining notes are on the crystal's structure and ground state.", "Its volume ends 5% smaller than in the measured structure from which it began. The calculation leaves out thermal and zero-point expansion.", "The magnetic order is undecided, since the lowest states are too close to rank with confidence.", "The ground state's band edges weren't searched for again with spin–orbit coupling, so its gap with that may be too wide."]}, "run_times": {"this_property": ["Our DFT code, r²SCAN+rVV10 single point with Bader charges (78 atoms, 120 k-points, spin-polarised): 19 min on 16 vCPUs (AMD EPYC)."]}}